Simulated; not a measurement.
{"formula": "BaSnO3", "space_group": "Pm-3m", "property": "point defect", "of": {"defect": "interstitial O"}, "method": {"name": "HSE06 supercell at one k-point, with the atoms relaxed from where r²SCAN left them after a search in PBEsol, and corrected for its size, with r²SCAN's changes of energy in a larger supercell of 130 atoms", "program": "VASP 6.6.1, with our DFT code for the band gap and the permittivities, and pydefect 0.10.1 for the correction", "known_error": "This sort of defect wasn't checked systematically, but donors' levels deeper than 0.1 eV were 0.3 eV from measured ones on average, and anion vacancies' 0.5 eV; those tests had no larger supercell and no relaxation in the hybrid."}, "notes": ["Each charge's spin was chosen in PBEsol, at a k-point that splits degenerate levels, so a higher one may be the true one. Only its likeliest places were calculated, so a lower one may have been missed. Only the nearest neighbours are listed, so longer bonds may be left out.", "The remaining notes are on the crystal's structure and ground state.", "The gap of an oxide of Zn, Cd, In or tetravalent Sn in r²SCAN is often half the real one."], "caution": "Some of these results are doubtful; see the notes after them.", "values": {"host_band_gap_eV": 2.51, "stable_charges": [1, 0], "transition_levels": [{"charges": "+1/0", "above_valence_band_eV": 0.56, "below_conduction_band_eV": 1.95}], "capture_of_a_carrier": {"charge_before": 1, "captures": "electron", "zero_phonon_line_eV": 1.95, "relaxation_energy_eV": 1.1, "mean_phonon_energy_meV": 105, "huang_rhys_factor": 10.5, "classical_barrier_to_nonradiative_capture_eV": 0.16, "emission_peak_if_radiative_eV": 0.85, "emission_width_at_300_K_eV": 0.81}}, "structure": {"cell": {"a": 4.131}, "sites": [["Ba", "1a", 0, 0, 0], ["Sn", "1b", 0.5, 0.5, 0.5], ["O", "3c", 0, 0.5, 0.5]], "relaxed_in": "r²SCAN", "starting_structure": "a measured one from the Crystallography Open Database"}, "ground_state": {"method": "r²SCAN", "program": "our DFT code", "energy_above_hull_meV_per_atom": 0, "magnetic_order": "none"}, "notes_on_the_results": {"notes": ["Charges from +2 to −2 were calculated, in a supercell of 60 atoms whose images lie 10.1 Å apart. There, at one mean-value k-point, away from Γ, VASP relaxed 17 defect structures with PBEsol, and then, with r²SCAN, the best at each charge that the defect held. A relaxation stops, often at its first step in the second functional, once it is predicted to gain under 4 meV more in the first or 8 meV in the second, and that gain is counted. One that runs out of steps may have up to 50 meV left. The size correction (after Kumagai and Oba) uses a static permittivity of 18.3.", "VASP then relaxed the perfect cell and five of the defect's structures in HSE06, on the same lattice. The perfect cell's atoms hardly moved. The valence-band top is the perfect cell's highest level, moved by r²SCAN's step from its k-point to the true top, and the gap of 2.5 eV is HSE06's by our DFT code. These values leave out spin–orbit coupling, which hardly changes the ground state's gap.", "With r²SCAN, VASP also relaxed the states that are stable or nearly so in a larger supercell, of 130 atoms whose images lie 13.1 Å apart, and corrected them likewise. That changed their energies by −0.05 eV at +1 and −0.06 eV at 0. HSE06 wasn't run in that cell, and its energies at those charges are given the same changes.", "As the Fermi level rises through the gap, the defect's charge goes from +1 to 0. (+1/0) lies 0.56 eV above the valence-band top and 1.95 eV below the conduction-band bottom. No negative state was found to be stable in the gap.", "Counting from the valence-band top, the study from r²SCAN's energies, in the same gap, has (+1/0) at 0.72 eV.", "At a charge of 0, it has 1 O at 1.43 Å, and one O atom has moved 0.7 Å away from it. At a charge of +1, with one unpaired electron and 86% of the atoms' spin on two O, it has 1 O at 1.31 Å.", "The defect's own relaxation in HSE06 gained 0.03 eV at +2, 0.09 eV at +1, 0.05 eV at 0, 0.01 eV at −1 and 0.02 eV at −2.", "At a charge of +1 the defect can capture an electron from the conduction-band bottom, which frees 1.95 eV. The atoms then move, by 2.2 amu^½ Å in mass-weighted distance, and give 1.10 eV to phonons, so the emission peaks at 0.85 eV. Of that relaxation, 0.38 eV is the correction for the cell's size, mostly for the ions' polarisation beyond it. The motion and its forces are only those within the cell. By the forces that set off that motion, the phonons' mean energy is 105 meV, and so the Huang–Rhys factor is 11. That makes the band 0.80 eV wide at half its height in the cold, and 0.81 eV at 300 K. The two states' parabolas cross 0.16 eV up, which is the classical barrier to capture without light. Any error in HSE06's gap passes into these energies. Stiff modes rule the phonons' mean energy, so the Huang–Rhys factor is a lower bound. In our one test, HSE06 put the emission of C in GaN 0.6 eV too low.", "HSE06 often makes so wide a gap too narrow, by a few tenths of an eV or, in the widest, by over 2 eV, so levels may lie further from one edge or both than is given, and one just inside the true gap may be missed."]}, "run_times": {"this_property": ["Our DFT code, r²SCAN single point (5 atoms, 128 k-points): 4 s on 4 vCPUs (AMD EPYC).", "Our DFT code, HSE06 single point (5 atoms, 128 k-points): 8 s on 16 vCPUs (AMD EPYC).", "Our DFT code, r²SCAN single point with band energies (5 atoms, 256 k-points, bands at 4 k-points): 4 s on 4 vCPUs (AMD EPYC).", "Our DFT code, r²SCAN DFPT Γ-point phonons, permittivity and Born charges with their ground state (5 atoms, 256 k-points, further k-points of its own for the field's response): 19 s on 4 vCPUs (AMD EPYC).", "pydefect, finite-size charge corrections, 22 runs: 2 to 3 s each on 4 vCPUs, summing to 58 s.", "Its runs, timed or not, include those on the perfect crystal, and the semilocal search for the defect's structures."]}}